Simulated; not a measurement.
{"material": "amorphous SiO₂/largely crystalline HfO₂ with an oxide layer of 50% Pm and 50% Zr, at 3.6×10¹⁴ cations/cm²", "family": "thinner and thicker dipole layers between amorphous silica and largely crystalline hafnia", "design": {"dopant": "Pm", "codopant": "Zr", "share": 50, "cations": 4}, "added_cations_1e14_per_cm2": {"Pm": 1.81, "Zr": 1.81}, "method": "Learned potentials made this structure. NEP89 quenched the two films, and PET-MAD relaxed them, and then, with every mass set to 25 u, melted the middle of the stack at 5000 K, held it at 3200 K for 4.5 ps, cooled it to 1400 K in 9 ps and then to 100 K, and relaxed it. r²SCAN in our DFT code at 500 eV (PAW, Γ point, dipole correction) then relaxed it for up to 12 steps, towards 0.12 eV/Å. Atoms tagged 0 stayed where the potentials put them, and those tagged 2 moved as one body. The undoped stacks' and crystalline oxides' values were calculated beforehand in our DFT code, with the same PAW files. A threshold shift is the vacuum step of a blank, which is the same stack with a layer of HfO₂, less this stack's. The learned potential is poor for open 4f shells, so it melted La in place of Pm, and only the DFT relaxation tells the two apart. There Pm is trivalent, with its 4f electrons held in the core, so their levels are left out of the gap. The blank's layer has as many cations as this one. What HSE06 adds to the blank is taken from a blank with eight. No cell was tested for whether bonds still join the silica to the hafnia.", "check_against_measurements": "At this dose the method failed its check. With La, Al and Y, mean shifts from the blank were 0.165 V off, where predicting no shift gives 0.166, though the three came out in the measured order. From the stack with no layer, which wasn't the check's zero, they were 0.05 V off. The measured values were interpolated or scaled from other doses, and the other elements and quantities are unchecked at this one. No measured shift was compared for Pm. No measured shift was compared for Zr.", "limits": "There is no silicon channel, gate metal or fixed charge, and the layer was put at the interface by hand. The potentials have no explicit long-range electrostatics. PET-MAD's energies favour large dipoles more than r²SCAN's do, so it probably exaggerates differences between layers. The slab's free faces can set its gap. The melt's height is fixed by an assumed volume for each oxide, which the added thickness mostly repeats.", "note": "This is one small glass. Its step scatters from glass to glass by 0.6 to 1.2 V, depending on the layer, so only the mean of many is a prediction. A state's shares are as our DFT code divides it among the atoms, and another division would give other shares.", "caution": "Some of these results are doubtful; see the notes after them.", "zero_of_the_shifts": "The blank only adds HfO₂ to HfO₂, which should shift nothing, yet its vacuum step lies 0.21 ± 0.05 V from that of the stack with no layer, for an unknown cause. So the zero of these shifts is unsure by about that much, and those from the blank were mostly more negative than the measured ones.", "threshold_shift_of_all_cells_V": {"mean": -0.258, "standard_error": 0.069, "cells": 127, "mean_from_the_stack_with_no_layer": -0.045}, "r2SCAN": {"vacuum_step_hafnia_less_silica_eV": -2.019, "slab_gap_eV": 3.594, "highest_filled_state_shares": {"O": 0.94, "Si": 0.02, "Hf": 0.04, "Zr": 0.0, "Pm": 0.01}, "lowest_empty_state_shares": {"O": 0.42, "Si": 0.0, "Hf": 0.51, "Zr": 0.06, "Pm": 0.0}, "threshold_shift_V": 1.031, "largest_force_left_eV_per_angstrom": 0.075, "dopants": {"Pm": {"effective_coordination_number": 5.35, "oxygen_bond_angstrom": 2.356, "share_of_its_oxygens_on_Si": 0.67, "share_of_its_oxygens_on_Hf": 0.67}, "Zr": {"effective_coordination_number": 5.4, "oxygen_bond_angstrom": 2.088, "share_of_its_oxygens_on_Si": 0.25, "share_of_its_oxygens_on_Hf": 0.92}}, "Si_O_Si_bridges": 40, "oxygens_on_one_Si": 16, "O_O_bonds": 0}, "structure_from_the_learned_potentials": {"cell_angstrom": [10.5, 10.5, 28.0], "elements": "O O O O O O Si O O O O Si O Si O O O O O O Si Si O O O Si O O Si Si O O Si O O O Si Si O O O Si O Si O Si O O O O O Si Si Si O O Si Si O Si O Si O Si O O O Si O O O Si O O O Hf O O O Hf Hf Hf O O O Hf Hf O O O O O O O O O O O Hf O O Hf O Hf O Hf O O Hf Hf O O Hf O O Hf Hf Hf O O O O O Hf Hf Hf O O O O O O Hf O O O Hf Hf O O Hf Hf O O O Zr Zr O O O O O Pm O Pm", "tags": "10001101011011010100010001101011110100110100101110011000110110110010001012112222121121221212222111111221211221212112211222212111121221121112221211111111111", "positions_angstrom": [[10.162, 3.756, 12.516], [0.661, 9.747, 8.263], [6.392, 0.08, 5.998], [7.056, 6.276, 7.888], [1.613, 2.443, 11.492], [6.648, 4.55, 9.956], [3.548, 4.322, 8.51], [5.121, 0.89, 12.877], [1.014, 5.761, 5.64], [2.357, 8.363, 9.835], [3.029, 0.91, 14.341], [2.032, 4.522, 5.939], [3.617, 6.912, 11.854], [6.175, 9.239, 9.925], [0.21, 8.219, 6.145], [8.758, 2.028, 9.527], [8.786, 9.761, 6.988], [3.487, 5.366, 9.739], [6.623, 9.384, 8.413], [3.448, 2.837, 9.158], [7.683, 5.137, 8.819], [4.629, 1.228, 14.39], [4.848, 4.446, 7.541], [6.923, 8.059, 6.063], [3.56, 4.6, 5.288], [10.356, 5.992, 9.632], [4.769, 4.38, 11.761], [0.083, 6.417, 8.052], [1.729, 9.815, 9.461], [8.781, 2.547, 8.013], [7.369, 8.612, 10.824], [2.206, 4.874, 12.158], [3.507, 8.325, 10.992], [5.838, 0.245, 10.449], [0.452, 0.403, 5.885], [8.643, 0.36, 15.929], [10.4, 6.648, 6.442], [6.131, 1.59, 6.566], [0.576, 4.58, 10.116], [9.526, 8.868, 12.274], [1.228, 3.154, 5.49], [0.995, 3.934, 11.577], [7.602, 1.926, 7.125], [0.953, 1.858, 6.451], [0.272, 7.084, 10.758], [5.069, 4.354, 5.934], [8.765, 5.836, 9.798], [4.89, 8.325, 10.145], [6.715, 2.489, 11.527], [2.431, 1.623, 7.061], [10.278, 2.245, 7.505], [8.073, 1.905, 16.173], [6.284, 0.972, 11.797], [3.51, 1.493, 8.253], [5.62, 2.829, 5.614], [5.017, 1.381, 7.719], [7.911, 9.009, 12.298], [6.348, 4.075, 11.484], [8.871, 6.285, 5.955], [3.548, 5.362, 11.36], [1.011, 0.015, 10.713], [7.275, 6.494, 6.297], [9.253, 6.373, 12.808], [10.355, 7.432, 12.306], [2.263, 4.556, 7.551], [8.531, 4.134, 7.881], [7.642, 0.195, 12.342], [10.399, 9.663, 6.818], [6.222, 5.468, 5.542], [3.064, 0.186, 9.062], [1.144, 7.447, 13.278], [7.186, 9.444, 6.877], [5.123, 0.157, 15.489], [4.022, 10.34, 22.7], [4.071, 6.631, 19.076], [5.831, 4.527, 14.732], [9.259, 2.694, 20.699], [7.518, 7.9, 22.655], [7.524, 10.343, 22.703], [5.77, 3.942, 22.283], [5.651, 3.025, 18.339], [7.521, 1.283, 21.178], [8.009, 2.96, 14.95], [7.009, 9.45, 18.451], [4.02, 2.648, 22.65], [8.669, 8.504, 18.754], [4.025, 6.528, 21.177], [9.272, 0.164, 20.889], [10.445, 5.478, 15.122], [4.019, 5.091, 22.708], [8.852, 7.702, 16.902], [2.265, 2.688, 20.698], [0.525, 5.087, 22.713], [9.266, 7.942, 20.697], [5.774, 0.165, 20.886], [7.464, 3.926, 18.761], [3.491, 8.39, 14.912], [7.153, 8.42, 13.551], [2.356, 2.377, 18.561], [5.804, 4.434, 16.823], [6.749, 1.851, 17.149], [5.774, 9.193, 22.275], [5.767, 2.691, 20.695], [2.656, 6.768, 14.439], [7.52, 5.092, 22.712], [7.334, 5.672, 17.352], [9.399, 2.31, 17.116], [0.515, 2.645, 22.653], [9.268, 3.942, 22.287], [5.349, 8.203, 18.567], [5.773, 5.412, 20.893], [3.665, 3.95, 18.232], [7.521, 6.531, 21.183], [0.712, 6.633, 18.784], [4.261, 5.611, 14.39], [2.275, 9.19, 22.276], [0.525, 6.525, 21.18], [8.988, 4.808, 13.941], [2.129, 6.334, 16.455], [2.281, 7.937, 20.691], [7.514, 2.649, 22.656], [4.028, 7.898, 22.648], [9.273, 5.415, 20.9], [2.484, 5.661, 18.328], [4.021, 1.279, 21.175], [0.009, 6.557, 16.764], [1.075, 9.361, 16.187], [7.488, 6.774, 19.114], [1.108, 4.067, 18.423], [0.53, 7.896, 22.647], [4.177, 1.586, 19.038], [2.273, 5.41, 20.89], [9.272, 9.194, 22.28], [0.439, 0.627, 13.272], [10.134, 9.728, 18.473], [0.523, 10.337, 22.706], [2.107, 0.664, 12.451], [0.07, 0.377, 17.03], [2.001, 1.182, 16.987], [2.27, 0.162, 20.887], [0.52, 1.277, 21.18], [2.271, 3.941, 22.283], [0.439, 1.669, 19.068], [5.774, 7.94, 20.691], [5.013, 2.744, 14.681], [9.629, 3.481, 18.704], [3.023, 9.93, 16.1], [3.233, 9.518, 12.008], [7.551, 5.611, 15.283], [9.323, 5.145, 17.531], [3.988, 9.286, 17.725], [6.025, 7.281, 16.964], [9.659, 1.376, 11.501], [7.022, 4.625, 12.868], [6.89, 9.08, 15.636]]}, "structure_after_r2SCAN": {"cell_angstrom": [10.5, 10.5, 28.0], "elements": "O O O O O O Si O O O O Si O Si O O O O O O Si Si O O O Si O O Si Si O O Si O O O Si Si O O O Si O Si O Si O O O O O Si Si Si O O Si Si O Si O Si O Si O O O Si O O O Si O O O Hf O O O Hf Hf Hf O O O Hf Hf O O O O O O O O O O O Hf O O Hf O Hf O Hf O O Hf Hf O O Hf O O Hf Hf Hf O O O O O Hf Hf Hf O O O O O O Hf O O O Hf Hf O O Hf Hf O O O Zr Zr O O O O O Pm O Pm", "tags": "10001101011011010100010001101011110100110100101110011000110110110010001012112222121121221212222111111221211221212112211222212111121221121112221211111111111", "positions_angstrom": [[10.124, 3.797, 12.435], [0.661, 9.747, 8.263], [6.392, 0.08, 5.998], [7.056, 6.276, 7.888], [1.566, 2.493, 11.411], [6.567, 4.601, 9.876], [3.548, 4.322, 8.51], [5.212, 1.004, 12.795], [1.014, 5.761, 5.64], [2.35, 8.399, 9.841], [3.105, 1.144, 14.21], [2.032, 4.522, 5.939], [3.574, 6.972, 11.847], [6.171, 9.298, 9.917], [0.21, 8.219, 6.145], [8.771, 2.039, 9.533], [8.786, 9.761, 6.988], [3.482, 5.389, 9.728], [6.623, 9.384, 8.413], [3.448, 2.837, 9.158], [7.683, 5.137, 8.819], [4.703, 1.464, 14.26], [4.848, 4.446, 7.541], [6.923, 8.059, 6.063], [3.56, 4.6, 5.288], [10.336, 6.035, 9.614], [4.752, 4.44, 11.76], [0.083, 6.417, 8.052], [1.717, 9.843, 9.455], [8.781, 2.547, 8.013], [7.367, 8.688, 10.815], [2.184, 4.915, 12.137], [3.508, 8.393, 10.975], [5.853, 0.326, 10.39], [0.452, 0.403, 5.885], [8.624, 0.701, 15.718], [10.4, 6.648, 6.442], [6.131, 1.59, 6.566], [0.593, 4.654, 10.086], [9.573, 9.052, 12.15], [1.228, 3.154, 5.49], [0.976, 3.989, 11.53], [7.602, 1.926, 7.125], [0.953, 1.858, 6.451], [0.261, 7.199, 10.652], [5.069, 4.354, 5.934], [8.754, 5.82, 9.819], [4.896, 8.372, 10.156], [6.749, 2.623, 11.477], [2.431, 1.623, 7.061], [10.278, 2.245, 7.505], [8.058, 2.234, 15.994], [6.351, 1.098, 11.692], [3.51, 1.493, 8.253], [5.62, 2.829, 5.614], [5.017, 1.381, 7.719], [7.963, 9.162, 12.234], [6.33, 4.185, 11.415], [8.871, 6.285, 5.955], [3.523, 5.408, 11.345], [0.996, 0.073, 10.693], [7.275, 6.494, 6.297], [9.264, 6.554, 12.669], [10.371, 7.606, 12.182], [2.263, 4.556, 7.551], [8.531, 4.134, 7.881], [7.735, 0.354, 12.207], [10.399, 9.663, 6.818], [6.222, 5.468, 5.542], [3.064, 0.186, 9.062], [1.144, 7.661, 13.169], [7.186, 9.444, 6.877], [5.207, 0.443, 15.397], [4.039, 10.794, 22.433], [4.102, 7.039, 18.819], [5.868, 4.77, 14.541], [9.275, 3.147, 20.431], [7.535, 8.354, 22.387], [7.541, 10.796, 22.435], [5.786, 4.395, 22.015], [5.655, 3.427, 18.134], [7.538, 1.736, 20.91], [7.922, 3.223, 14.731], [7.088, 9.821, 18.137], [4.036, 3.101, 22.382], [8.748, 8.88, 18.452], [4.041, 6.981, 20.909], [9.288, 0.617, 20.621], [10.446, 5.649, 14.97], [4.035, 5.544, 22.441], [8.897, 8.107, 16.594], [2.281, 3.141, 20.43], [0.541, 5.541, 22.445], [9.283, 8.395, 20.43], [5.79, 0.618, 20.618], [7.491, 4.324, 18.527], [3.549, 8.713, 14.767], [7.236, 8.639, 13.522], [2.358, 2.799, 18.286], [5.808, 4.796, 16.616], [6.776, 2.207, 17.01], [5.79, 9.646, 22.007], [5.784, 3.144, 20.427], [2.778, 7.087, 14.217], [7.536, 5.546, 22.445], [7.337, 6.048, 17.103], [9.415, 2.705, 16.843], [0.531, 3.099, 22.386], [9.285, 4.396, 22.02], [5.421, 8.574, 18.319], [5.79, 5.865, 20.625], [3.675, 4.371, 17.996], [7.538, 6.984, 20.915], [0.72, 7.081, 18.495], [4.317, 5.869, 14.242], [2.292, 9.643, 22.008], [0.542, 6.978, 20.913], [9.007, 4.994, 13.794], [2.15, 6.68, 16.197], [2.297, 8.39, 20.423], [7.53, 3.103, 22.388], [4.045, 8.352, 22.381], [9.289, 5.869, 20.633], [2.499, 6.076, 18.085], [4.038, 1.732, 20.908], [0.044, 6.922, 16.459], [1.099, 9.673, 16.016], [7.479, 7.207, 18.852], [1.118, 4.494, 18.139], [0.546, 8.349, 22.38], [4.173, 2.01, 18.79], [2.289, 5.863, 20.623], [9.289, 9.648, 22.013], [0.502, 0.732, 13.29], [10.133, 10.198, 18.232], [0.539, 10.79, 22.438], [2.124, 0.754, 12.403], [0.106, 0.749, 16.735], [2.025, 1.543, 16.744], [2.286, 0.615, 20.619], [0.537, 1.731, 20.912], [2.287, 4.395, 22.015], [0.46, 2.11, 18.814], [5.79, 8.394, 20.423], [5.022, 2.996, 14.508], [9.635, 3.898, 18.429], [3.058, 10.233, 15.96], [3.251, 9.586, 11.994], [7.593, 5.859, 15.088], [9.33, 5.594, 17.349], [4.003, 9.665, 17.604], [6.058, 7.67, 16.686], [9.734, 1.432, 11.452], [7.043, 4.852, 12.705], [6.976, 9.461, 15.508]]}, "notes_on_the_results": {"known_limit": "Where our DFT code holds a lanthanide's 4f shell in the core, it uses pslibrary's PAW files with an added f projector. That projector was set by agreement with VASP, so a repeat in VASP isn't wholly independent. "}, "run_times": ["melt and quench of 2 cells with the learned potential PET-MAD, 64 runs (155 atoms): 2,363 to 4,359 s each on 4 vCPUs (AMD EPYC, Intel Xeon).", "r²SCAN relaxation in our DFT code, 127 runs (155 atoms): 109 to 729 s each on 16 vCPUs (AMD EPYC, Intel Xeon).", "HSE06 single point in our DFT code, 4 runs (155 atoms): 402 to 594 s each on 16 vCPUs (AMD EPYC)."]}